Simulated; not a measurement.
{"step": "N2H4* → NH2NH* + H*", "covered_by": "F*, 8 in the cell, or 7.1 a nm²", "face": "Mo(110)", "about": "Part of a network of reactions for the thermal atomic layer deposition of Mo on itself. The slab was cut from the crystal at rev-vdW-DF2's lattice (a = 3.149 Å), and is 6.7 Å thick, with its lowest 50% of atoms held. In rev-vdW-DF2's tests of this slab with Cl, CO and an adatom, a finer k-mesh than the energies' moved an energy of adsorption by up to 0.03 eV (1.5%), a wider cell (where the site was the same) by 0.02 eV (0.8%), and more held layers by 0.02 eV (0.9%), where the percentages are of those energies' mean size. ", "method": "Plane-wave PAW DFT in our DFT code. rev-vdW-DF2 made the structures and vibrations, from starts that learned potentials proposed, and r²SCAN+rVV10, optB88-vdW and RPBE are single points on those structures. optB88-vdW is close kin to rev-vdW-DF2, so their agreement shows little. RPBE has no dispersion, so it binds large fragments too weakly, to the slab and to each other. A star marks what is adsorbed. Energies are electronic, with no zero-point energy unless they say so. PET-MAD ran with D3 dispersion. The slab is Mo64, with its lowest 32 atoms held, in a cell of 1.12 nm² by 22.5 Å, with a dipole correction. Its k-mesh is 2×2 shifted for structures and 3×3 for energies, which are extrapolated from a Gaussian smearing of 0.2 eV. Each energy had a search for lower electronic states. rev-vdW-DF2's also tested for a magnet, and the other methods have spin only where it found one. In a bond or a structure the slab's atoms are marked (s) and the layer's (l), and z is from the slab's highest atom under the layer alone. Atoms count as bonded within 1.22 times the sum of their covalent radii plus 0.1 Å, and hollows of different stacking aren't told apart. Wavenumbers are with the slab held still, so by the reduced mass the stretch of a bond to one of its atoms is too low, by up to about half where that atom is much the lighter. The layer is held still too, so the stretch of a heavy atom's bond to one of its light atoms can be several times too low. The layer's copies are spectators, and whatever the equation names is added to them. Every structure has that same count, which stay whole on the slab but are arranged anew, and its energy is taken against the layer alone, as its own search arranged it, which needn't be the lowest way. What is added can squeeze the spectators into the rest of a small cell, which can cost more than on a wide face at this coverage. Only a metal atom that is added, bare or in a complex, may bond to spectators, and not if one of its ligands is their like. Any other bond to one counts as another species, and so as another step. Whether such a layer would form, or last at a process's temperature, isn't tested here. Each reactant and product is at its lowest found, in a cell of its own with the whole layer.", "the_layer_alone_in_rev-vdW-DF2": {"copies_by_their_bonds": {"F to 2 Mo": 8}}, "search": "The learned potential PET-MAD began 18 scans and 40 guesses with the bonds half made, tried tops in 112 further arrangements of the spectators, and refined the lowest. DFT tried 3 of its lowest paths, and a lower one may exist. Moves between sites, of the spectators too, are taken to be faster than the step.", "known_errors": ["Against 15 barriers of small molecules on Ru, Rh, Ir and NiAl, derived from measurements (three are those of functionals that match molecular beams, one of them RPBE), the mean absolute error was 0.41 eV (46% of the mean size) in rev-vdW-DF2, 0.50 (55%) in r²SCAN+rVV10, 0.35 (39%) in optB88-vdW and 0.16 (18%) in RPBE. On average rev-vdW-DF2 put the 7 from the gas 0.56 eV (77%) too low, the 5 splittings on the surface 0.29 eV (31%) too low and the 3 recombinations 0.28 eV (22%) too high. In rev-vdW-DF2, 29 differences between them of over 0.2 eV (0.87 on average) were 58% off, and 86% had the right sign. So rev-vdW-DF2 missed our pass mark (0.2 eV and 25%, with differences under 50% off and 85% right in sign). RPBE met it. Trends between faces are barely tested. No measured case had a halogen, a precursor or a large ligand, or was on Mo or a silicide.", "That check is of clean faces. Among spectators only two values were checked, water's binding among O on Ru and CO's barrier to burning among O on Rh (with 0.44 of a layer, against the measured 0.5), and the mean absolute error was 0.18 eV (20% of the mean size) in rev-vdW-DF2, 0.33 (37%) in r²SCAN+rVV10, 0.18 (21%) in optB88-vdW and 0.27 (30%) in RPBE. These are too few for a pass.", "A lower arrangement may exist. A fragment that is no step's reactant has seldom had such a start.", "Of 161 random states and tops on covered faces, a search twice as long from another seed found one lower by over 0.1 eV for 29 (18%), by 1.12 eV at most, and only a higher one for 25. It found one for 1 of the 2 that had none.", "In 14 random cases with no spin in the narrower cells, VASP's r²SCAN+rVV10 gave the saddles' heights over their two ends within 0.008 eV of this program's on average (1.0% of their mean size), and 0.04 eV at worst."], "outcome": "The top is a saddle that was converged on DFT's forces, with a negative curvature along its mode. DFT relaxations from its two sides gave the structures before and after it. Those could stop at 0.05 eV/Å, so either may be a shelf and no true minimum.", "top_above_the_reactants_eV": {"covered": {"rev-vdW-DF2": 0.93, "r²SCAN+rVV10": 0.91, "optB88-vdW": 0.98, "RPBE": 1.02, "range": "0.11 eV, 11% of their mean size (0.07 eV without RPBE)"}, "clean": {"rev-vdW-DF2": 0.58, "r²SCAN+rVV10": 0.59, "optB88-vdW": 0.63, "RPBE": 0.69}}, "top_above_the_free_molecule_eV": {"covered": {"rev-vdW-DF2": -0.91, "r²SCAN+rVV10": -1.16, "optB88-vdW": -0.84, "RPBE": 0.21, "range": "1.37 eV, 176% of their mean size (0.32 eV without RPBE)", "signs": "differ, but only by RPBE's"}, "clean": {"rev-vdW-DF2": -1.15, "r²SCAN+rVV10": -1.29, "optB88-vdW": -1.09, "RPBE": -0.22}}, "top_above_the_products_eV": {"covered": {"rev-vdW-DF2": 1.56, "r²SCAN+rVV10": 1.68, "optB88-vdW": 1.57, "RPBE": 1.52, "range": "0.16 eV, 10% of their mean size (0.12 eV without RPBE)"}, "clean": {"rev-vdW-DF2": 1.83, "r²SCAN+rVV10": 1.93, "optB88-vdW": 1.87, "RPBE": 1.81}}, "reaction_energy_eV": {"covered": {"rev-vdW-DF2": -0.63, "r²SCAN+rVV10": -0.77, "optB88-vdW": -0.59, "RPBE": -0.5, "range": "0.27 eV, 43% of their mean size (0.18 eV without RPBE)", "signs": "agree"}, "clean": {"rev-vdW-DF2": -1.25, "r²SCAN+rVV10": -1.34, "optB88-vdW": -1.24, "RPBE": -1.12}}, "rise_of_the_top_from_the_clean_face_eV": {"rev-vdW-DF2": 0.25, "r²SCAN+rVV10": 0.12, "optB88-vdW": 0.24, "RPBE": 0.43, "range": "0.31 eV, 119% of their mean size (0.13 eV without RPBE)", "signs": "agree"}, "rates": {"about": "By transition-state theory, at kT/h over the highest in free energy of the top and the two sides, with no tunnelling, diffusion or count of equivalent paths. Where two fragments meet, a constant is per site, and is to be multiplied by both coverages. The adsorbate's atoms vibrate harmonically on a rigid slab, with imaginary modes and those under 50 cm⁻¹ raised to that, which understates the entropy of what is loosely bound. They leave out the layer's own vibrations and the entropy of its arrangements.", "°C": [200, 300, 400], "forward": {"rev-vdW-DF2_zero_point_change_to_the_top_eV": -0.21, "rev-vdW-DF2_prefactor_over_the_top_at_300_°C_per_s": "1.1e+13", "log10_rate_constant_per_s": {"rev-vdW-DF2": [5.3, 6.7, 7.7], "r²SCAN+rVV10": [5.5, 6.9, 7.9], "optB88-vdW": [4.8, 6.3, 7.3], "RPBE": [4.3, 5.9, 7.0], "range": [1.2, 1.0, 0.9], "range_without_RPBE": [0.7, 0.6, 0.6]}}, "backward": {"rev-vdW-DF2_zero_point_change_to_the_top_eV": -0.04, "rev-vdW-DF2_prefactor_over_the_top_at_300_°C_per_s": "1.6e+13", "log10_rate_constant_per_s": {"rev-vdW-DF2": [-3.0, -0.1, 1.9], "r²SCAN+rVV10": [-4.2, -1.1, 1.1], "optB88-vdW": [-3.1, -0.2, 1.9], "RPBE": [-2.5, 0.3, 2.2], "range": [1.7, 1.4, 1.1], "range_without_RPBE": [1.2, 1.0, 0.8]}}, "from_the_gas": {"about": "Of an ideal gas that is trapped at every collision, and then either leaves or takes this step, on 15 sites a nm². It assumes a free way to where the path begins, which may be a ready hole in the layer, so the real chance may be orders of magnitude lower.", "collisions_per_site_and_s_at_10_Pa": [14000.0, 13000.0, 12000.0], "log10_chance_per_collision_if_the_way_in_is_free": {"rev-vdW-DF2": [0.0, 0.0, 0.0], "r²SCAN+rVV10": [0.0, 0.0, 0.0], "optB88-vdW": [0.0, 0.0, 0.0], "RPBE": [-5.8, -5.5, -5.3], "range": [5.8, 5.5, 5.3], "range_without_RPBE": [0.0, 0.0, 0.0]}}}, "in_rev-vdW-DF2": {"apart": {"N2H4*": "N to 1 Mo (×2)", "H*": "H to 3 Mo", "NH2NH*": "N to 2 Mo; N to 1 Mo"}, "along_the_path": {"before": {"eV_against_the_top_on_the_structures_mesh": -0.83, "parting_N1–H2_Å": 1.03, "bonded": "N to 1 Mo (×2)"}, "top": {"eV_against_the_top_on_the_structures_mesh": 0.0, "parting_N1–H2_Å": 1.32, "bonded": "N to 2 Mo; H to 1 Mo; N to 1 Mo"}, "after": {"eV_against_the_top_on_the_structures_mesh": -1.78, "parting_N1–H2_Å": 2.71, "bonded": "N to 2 Mo; H to 3 Mo; N to 1 Mo"}}, "at_the_top": {"bonds_to_the_slab_Å": {"N1–Mo(s)": [2.28, 2.3], "H2–Mo(s)": [1.86], "N4–Mo(s)": [2.29]}, "own_bonds_Å": {"N1–H2": 1.32, "N1–H3": 1.03, "N1–N4": 1.46, "N4–H5": 1.03, "N4–H6": 1.03}, "bader_charge_e": -0.16, "bader_charges_e": {"N1": -0.72, "H2": 0.1, "H3": 0.4, "N4": -0.73, "H5": 0.4, "H6": 0.4}, "work_function_eV": {"the_layer_alone": 5.54, "with_it": 4.49}, "wavenumbers_cm-1": "1156i 161 173 255 360 462 559 660 888 961 1065 1209 1285 1550 1602 3240 3258 3363", "to_the_nearest_spectators_Å": ["H5–F(l) 2.49", "N1–F(l) 2.88", "N1–F(l) 3.01"], "structure_Å": "N1 0.00 0.00 1.82; H2 0.82 -1.03 1.78; H3 0.43 0.44 2.65; N4 -1.29 -0.62 2.11; H5 -1.16 -1.49 2.65; H6 -1.87 0.04 2.65; Mo(s) 0.80 -0.98 -0.08; Mo(s) -0.25 1.57 0.16; Mo(s) -2.01 -0.85 -0.05; F(l) -2.37 -3.41 1.62; F(l) 1.54 2.41 1.44; F(l) -0.92 2.87 1.72"}}, "doubts": ["The barrier to getting through the layer from the gas has no estimate here, and may be what limits this step."], "run_times": ["a search for a fragment's layers with the learned potential PET-MAD (90 atoms): 5,253 s on 16 vCPUs (AMD EPYC).", "anneals by molecular dynamics, and relaxations with a learned potential, and not DFT (72 atoms): 98 s on one shared H100.", "relaxations with a learned potential, and not DFT (72 atoms): 1 s on one shared H100.", "rev-vdW-DF2 relaxation of a slab in our DFT code, 5 runs (72 atoms): 40 to 131 s each on 16 vCPUs (AMD EPYC, Intel Xeon).", "rev-vdW-DF2 single point on a slab in our DFT code, with a search for lower electronic states, 3 runs (72 to 78 atoms): 21 to 323 s each on 16 vCPUs (AMD EPYC).", "a search for a fragment's poses with the learned potential PET-MAD (70 atoms): 176 s on 16 vCPUs (AMD EPYC).", "a search for a step's saddles with the learned potential PET-MAD, 2 runs (70 to 78 atoms): 1,137 to 1,439 s each on 16 vCPUs (AMD EPYC).", "a search for a fragment's poses among spectators with the learned potential PET-MAD (78 atoms): 225 s on 16 vCPUs (AMD EPYC).", "rev-vdW-DF2 search for a saddle and its ends in our DFT code, with the learned potential PET-MAD choosing the steps (78 atoms): 913 s on 16 vCPUs (AMD EPYC).", "r²SCAN+rVV10 single point on a slab in our DFT code, with a search for lower electronic states, 2 runs (72 to 78 atoms): 111 to 130 s each on 16 vCPUs (AMD EPYC).", "optB88-vdW single point on a slab in our DFT code, with a search for lower electronic states, 2 runs (72 to 78 atoms): 48 to 93 s each on 16 vCPUs (AMD EPYC, Intel Xeon).", "RPBE single point on a slab in our DFT code, with a search for lower electronic states, 2 runs (72 to 78 atoms): 32 to 59 s each on 16 vCPUs (AMD EPYC).", "rev-vdW-DF2 force constants of an adsorbate by finite differences in our DFT code (78 atoms): 445 s on 16 vCPUs (AMD EPYC)."]}